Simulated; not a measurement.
{"formula": "CuSb2F12", "space_group": "P-1", "property": "electric field gradients and quadrupole couplings", "method": {"name": "r²SCAN+U+rVV10 (U = 3 eV on Cu)", "program": "dft", "known_error": "In our tests on 74 crystals, none a known magnet or with a U, 83 quadrupole couplings lay typically 10% from the measured ones, but small ones can be far off, and in four salts with nearly degenerate d orbitals Fe's Mössbauer splittings were mostly 1.6 to 3 times too large."}, "notes": ["The gradients are for atoms at rest. Vzz is the tensor's principal value of largest size. A coupling is the size of eQVzz/h, for the isotope's tabulated quadrupole moment Q (Stone, IAEA, INDC(NDS)-0833, 2021). A site's number counts its element's sites in the structure's order.", "Spin–orbit coupling is left out, which can move the gradients at and beside Sb. In our tests it moved some heavy elements' by next to nothing, and Bi's in Bi₂Se₃ by over half.", "The gradients are those of the magnetic state, whose order, uneven filling of the orbitals or slight distortion can give a site a gradient or an asymmetry that the structure's symmetry forbids. Where it makes a site's atoms differ, the largest is given. An NQR line leaves out the hyperfine field of that order, which would split it.", "The remaining notes are on the crystal's structure and ground state.", "In our tests on five chlorides and bromides, the gap in r²SCAN with a U was up to 1.5 eV too narrow. We have tested no fluoride, whose gap may be several eV too narrow.", "r²SCAN+U+rVV10 can choose the wrong magnetic order, or give one to a crystal that really has none."], "caution": "The crystal's structure or ground state is in some doubt; see the notes after the results.", "structure": {"cell": {"a": 4.891, "b": 5.3, "c": 8.535, "alpha": 74.37, "beta": 89.57, "gamma": 64.24}, "sites": [["Cu", "1a", 0, 0, 0], ["Sb", "2i", 0.228, 0.5115, 0.7321], ["F", "2i", 0.1921, 0.2614, 0.2828], ["F", "2i", 0.1942, 0.2487, 0.9403], ["F", "2i", 0.1958, 0.254, 0.631], ["F", "2i", 0.2735, 0.7275, 0.8727], ["F", "2i", 0.2985, 0.7457, 0.549], ["F", "2i", 0.3416, 0.7356, 0.2022]], "relaxed_in": "r²SCAN+U+rVV10 (U = 3 eV on Cu)", "starting_structure": "a guess, made by putting other elements into another crystal's structure, and relaxing or resizing it with learned potentials"}, "values": {"sites": {"Cu": {"Vzz_1e21_V_per_m2": 30.1, "asymmetry": 0.29, "Vzz_axis": "towards a neighbouring F", "isotope": "63Cu", "quadrupole_coupling_size_MHz": 160, "highest_NQR_line_MHz": 81.0}, "Sb": {"Vzz_1e21_V_per_m2": 5.57, "asymmetry": 0.25, "isotope": "121Sb", "quadrupole_coupling_size_MHz": 73.1, "highest_NQR_line_MHz": 21.7}, "F1": {"Vzz_1e21_V_per_m2": 17.4, "asymmetry": 0.01}, "F2": {"Vzz_1e21_V_per_m2": 15.5, "asymmetry": 0.34}, "F3": {"Vzz_1e21_V_per_m2": 17.4, "asymmetry": 0.03}, "F4": {"Vzz_1e21_V_per_m2": 16.1, "asymmetry": 0.2}, "F5": {"Vzz_1e21_V_per_m2": 18.1, "asymmetry": 0.02}, "F6": {"Vzz_1e21_V_per_m2": 17.1, "asymmetry": 0.14}}}, "ground_state": {"method": "r²SCAN+U+rVV10", "program": "dft", "energy_above_hull_meV_per_atom": 0, "magnetic_order": "antiferromagnetic", "kind_of_order_is_decided_in_this_method": false}, "notes_on_the_results": {"notes": ["By Löwdin's projections, Cu's d orbitals hold 9.11 electrons, and dxy + dx²−y² − (dxz + dyz)/2 − dz² is +0.82, with z along the axis of Vzz. These counts move charge from anions to cations, so they compare only between sites with like neighbours, and to about 0.03 electron. A positive imbalance makes Vzz more positive, but uneven p orbitals, which aren't counted, often outweigh it.", "The remaining notes are on the crystal's structure and ground state.", "The magnetic order is undecided, since the lowest states are too close to rank with confidence.", "The gap depends on the order: in r²SCAN+U+rVV10 and on the same k-points, another state, with a net moment of 1.0 μB per formula unit, has a gap that is 0.20 eV narrower.", "The electrons with a U may settle in several states, and this is the lowest that a search found in this cell."]}, "run_times": {"this_property": ["r²SCAN+U+rVV10 single point with electric field gradients (30 atoms, 128 k-points, spin-polarised): 65 s on 16 vCPUs (AMD EPYC).", "r²SCAN+U+rVV10 single point (30 atoms, 128 k-points, spin-polarised): 1.7 min on 16 vCPUs (AMD EPYC).", "Together these used 45 vCPU-minutes."]}}